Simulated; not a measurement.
{"formula": "La3Cu2Zn", "space_group": "P4/mmm", "property": "relaxed structure and formation energy", "method": {"name": "r²SCAN", "program": "dft", "known_error": "On alloys and other crystals with few anions or none in our tests, it missed measured formation enthalpies by 0.05 eV per atom and volumes by 1.5% on average. Its competing phases and elements may have used any of our builds. Put on one zero, their energies agreed within 0.13 meV per atom in nine of ten, but about one magnetic run in fifty ended in another state."}, "notes": ["A learned potential took the relaxation's first steps, and DFT finished it. No distortion of lower symmetry was looked for, except any that an order of spins or orbitals brings, so the crystal may be unstable against one.", "The hull is built from a list of measured and predicted phases of these elements, in the same method. Most of those were relaxed by a learned potential and then loosely by DFT, which in a few left the potential's cell as it was.", "In our tests the cohesive energies of 22 transition metals missed by 0.4 eV per atom on average, and a compound carries its elements' errors in proportion.", "The states at the Fermi level are averaged over about 0.1 eV.", "A label such as La1 counts that element's sites, in the structure's order.", "The formation energy is relative to double hcp La, fcc Cu and hcp Zn.", "Our list of phases has no other structure of this formula, so none was compared."], "structure": {"cell": {"a": 3.686, "c": 11.027}, "sites": [["La", "1a", 0, 0, 0], ["La", "2g", 0, 0, 0.3273], ["Cu", "2h", 0.5, 0.5, 0.1649], ["Zn", "1d", 0.5, 0.5, 0.5]], "relaxed_in": "r²SCAN", "before_relaxation": {"source": "a calculated one from the Alexandria database", "space_group": "P4/mmm", "cell": {"a": 3.7, "c": 11.053}, "sites": [["La", "1a", 0, 0, 0], ["La", "2g", 0, 0, 0.3276], ["Cu", "2h", 0.5, 0.5, 0.164], ["Zn", "1d", 0.5, 0.5, 0.5]]}}, "values": {"formation_energy_eV_per_atom": -0.179, "energy_above_hull_meV_per_atom": 39, "cohesive_energy_eV_per_atom": 3.69, "band_gap_eV": 0.0, "states_at_fermi_level_per_eV_per_atom": 0.85, "unenhanced_sommerfeld_coefficient_mJ_per_K2_per_mol_of_atoms": 2.0, "density_g_per_cm3": 6.75, "volume_Å3_per_atom": 24.98, "magnetic_order": "none", "dimensions_of_bonding": 3, "is_polar": false, "nearest_neighbours_Å": {"La–Cu": 3.16, "La–Zn": 3.23}, "neighbours": {"La1": "8 Cu at 3.18 Å and 6 La (2 at 3.61 and 4 at 3.69 Å)", "La2": "4 Cu at 3.16 Å, 4 Zn at 3.23 Å and 6 La (1 at 3.61, 4 at 3.69 and 1 at 3.81 Å)", "Cu": "8 La (4 at 3.16 and 4 at 3.18 Å)", "Zn": "8 La at 3.23 Å"}, "shortest_distances_of_other_pairs_Å": {"Cu–Cu": 3.64, "Zn–Zn": 3.69, "Cu–Zn": 3.7}, "lowest_mixture_of_other_formulas": [{"formula": "LaCu2", "space_group": "P6/mmm", "share_of_atoms": 0.5, "formation_energy_eV_per_atom": -0.195, "structure_is_from": "the Materials Project"}, {"formula": "La2Zn", "space_group": "I4/mmm", "share_of_atoms": 0.5, "formation_energy_eV_per_atom": -0.242, "structure_is_by_analogy": true}], "energy_above_that_mixture_meV_per_atom": 39}, "notes_on_the_results": {"notes": ["The relaxed crystal is itself among the listed phases, one from Alexandria.", "No lower state came from starting with parallel or opposed spins."]}, "run_times": {"relaxation_and_ground_state": ["The learned potential PET-MAD, first guess at the structure, which DFT may not use (6 atoms): 16 s on 4 vCPUs (AMD EPYC).", "r²SCAN single point, 12 runs: from 8 s (6 atoms, 200 k-points, light settings) to 45 s (12 atoms, 128 k-points, spin-polarised, light settings) on 4 vCPUs (AMD EPYC), summing to 3.9 min.", "r²SCAN relaxation (6 atoms, 256 k-points, 6 steps): 25 s on 4 vCPUs (AMD EPYC).", "r²SCAN single point with band energies (6 atoms, 288 k-points, bands at 149 k-points): 22 s on 4 vCPUs (AMD EPYC).", "Together these used 20 vCPU-minutes."]}}